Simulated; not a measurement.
{"formula": "C8H16O5Sn", "space_group": "C2/c", "property": "band gap under pressure", "method": {"name": "r²SCAN+rVV10, from cells of slightly less and more volume with the shape and atoms relaxed, at 0 K", "program": "dft", "known_error": "In our tests of r²SCAN on nine mostly stiff crystals without moments, the gap's dE/d ln V was on average 1.0 eV from the measured one and its dE/dP 7 meV per GPa, though a soft crystal's error per GPa can be many times that."}, "notes": ["Its molecules, chains or layers are only weakly bound to one another, so the modulus, and any slope per GPa, is rough.", "The slopes leave out spin–orbit coupling, which can change them.", "The remaining notes are on the crystal's structure and ground state.", "The gap in r²SCAN+rVV10 is typically 20 to 30% too narrow, by our tests."], "values": {"gap_slope_with_pressure_meV_per_GPa": -105, "gap_slope_with_log_volume_eV": 1.89, "least_direct_gap_slope_with_log_volume_eV": 1.71, "hydrostatic_bulk_modulus_GPa": 18.0}, "structure": {"cell": {"a": 16.526, "b": 6.35, "c": 11.549, "beta": 117.95}, "sites": [["Sn", "4e", 0, 0.1397, 0.25], ["H", "8f", 0.0036, 0.416, 0.8198], ["H", "8f", 0.1654, 0.1173, 0.4524], ["H", "8f", 0.1596, 0.2053, 0.8176], ["H", "8f", 0.1693, 0.2784, 0.331], ["H", "8f", 0.1734, 0.0411, 0.7067], ["H", "8f", 0.1771, 0.3041, 0.1316], ["H", "8f", 0.1741, 0.4199, 0.6166], ["H", "8f", 0.1883, 0.4228, 0.0017], ["C", "8f", 0.0029, 0.1175, 0.9844], ["C", "8f", 0.1463, 0.1256, 0.3481], ["C", "8f", 0.1894, 0.0553, 0.81], ["C", "8f", 0.2069, 0.4375, 0.1055], ["O", "4e", 0, 0.4908, 0.25], ["O", "8f", 0.0015, 0.2516, 0.0626], ["O", "8f", 0.0086, 0.1563, 0.8818]], "relaxed_in": "r²SCAN+rVV10", "starting_structure": "a measured one from the Crystallography Open Database"}, "ground_state": {"method": "r²SCAN+rVV10", "program": "dft", "energy_above_hull_meV_per_atom": 119, "band_gap_eV": 3.57, "band_gap_with_spin_orbit_eV": 3.57, "magnetic_order": "none"}, "notes_on_the_results": {"notes": ["With 2% less and more volume (steps of 0.02 in ln V), and the shape and atoms relaxed, the pressure changes by +0.40 and −0.32 GPa, which is a bulk modulus of 18.0 GPa. Each 1% of volume changes a by 0.32%, b by 0.32% and c by 0.10%, and the angles too.", "The r²SCAN+rVV10 gap changes by −38 meV when squeezed and by +38 meV when stretched, so dE/d ln V is 1.89 eV and dE/dP is −104.9 meV per GPa.", "The least direct gap changes by −35 meV when squeezed and by +34 meV when stretched, so its dE/d ln V is 1.71 eV and its dE/dP is −94.8 meV per GPa."]}, "run_times": {"this_property": ["r²SCAN+rVV10 relaxation in a fixed cell, 9 runs (60 atoms, 72 k-points): from 14 s (1 step) to 54 s (8 steps) on 16 vCPUs (AMD EPYC), summing to 5.4 min.", "r²SCAN+rVV10 single point with band energies, 3 runs (60 atoms, 24 k-points, bands at 29 k-points): 11 to 14 s each on 16 vCPUs (AMD EPYC), summing to 38 s.", "Together these used 97 vCPU-minutes."]}}